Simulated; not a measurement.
{"material": "amorphous SiO₂/largely crystalline HfO₂ with an oxide layer of 50% Ag and 50% Y, at 10.9×10¹⁴ cations/cm²", "family": "thinner and thicker dipole layers between amorphous silica and largely crystalline hafnia", "design": {"dopant": "Ag", "codopant": "Y", "share": 50, "cations": 12}, "added_cations_1e14_per_cm2": {"Ag": 5.44, "Y": 5.44}, "method": "Learned potentials made this structure. NEP89 quenched the two films, and PET-MAD relaxed them, and then, with every mass set to 25 u, melted the middle of the stack at 5000 K, held it at 3200 K for 4.5 ps, cooled it to 1400 K in 9 ps and then to 100 K, and relaxed it. r²SCAN at 500 eV (PAW, Γ point, dipole correction) then relaxed it for up to 12 steps, towards 0.12 eV/Å. Atoms tagged 0 stayed where the potentials put them, and those tagged 2 moved as one body. The undoped stacks' and crystalline oxides' values were calculated beforehand in the DFT code, with the same PAW files. A threshold shift is the vacuum step of a blank, which is the same stack with a layer of HfO₂, less this stack's. The blank's layer has as many cations as this one. What HSE06 adds to the blank is taken from a blank with eight. No cell was tested for whether bonds still join the silica to the hafnia.", "check_against_measurements": "At this dose the method failed its check. With La, Al and Y, mean shifts from the blank were 0.37 V off, where predicting no shift gives 0.29, though the three came out in the measured order. From the stack with no layer, which wasn't the check's zero, they were 0.20 V off. The measured values were interpolated or scaled from other doses, and the other elements and quantities are unchecked at this one. No measured shift was compared for Ag. Measured with Y alone, in other stacks: −0.14 V for 0.1 nm of its oxide, and −0.22 V for 0.7 nm (Zheng et al., IEEE Transactions on Electron Devices, 2022).", "limits": "There is no silicon channel, gate metal or fixed charge, and the layer was put at the interface by hand. The potentials have no explicit long-range electrostatics. PET-MAD's energies favour large dipoles more than r²SCAN's do, so it probably exaggerates differences between layers. The slab's free faces can set its gap. The melt's height is fixed by an assumed volume for each oxide, which the added thickness mostly repeats.", "note": "This is one small glass. Its step scatters from glass to glass by 0.6 to 1.2 V, depending on the layer, so only the mean of many is a prediction. A state's shares are as the DFT code divides it among the atoms, and another division would give other shares.", "zero_of_the_shifts": "The blank only adds HfO₂ to HfO₂, which should shift nothing, yet its vacuum step lies 0.41 ± 0.05 V from that of the stack with no layer, for an unknown cause. So the zero of these shifts is unsure by about that much, and those from the blank were mostly more negative than the measured ones.", "threshold_shift_of_all_cells_V": {"mean": -1.019, "standard_error": 0.088, "cells": 117, "mean_from_the_stack_with_no_layer": -0.579}, "r2SCAN": {"vacuum_step_hafnia_less_silica_eV": -0.892, "slab_gap_eV": 0.76, "highest_filled_state_shares": {"Si": 0.01, "O": 0.27, "Hf": 0.01, "Ag": 0.7, "Y": 0.02}, "lowest_empty_state_shares": {"Si": 0.0, "O": 0.6, "Hf": 0.02, "Ag": 0.37, "Y": 0.01}, "threshold_shift_V": -0.766, "largest_force_left_eV_per_angstrom": 0.092, "dopants": {"Ag": {"effective_coordination_number": 2.32, "oxygen_bond_angstrom": 2.272, "share_of_its_oxygens_on_Si": 0.25, "share_of_its_oxygens_on_Hf": 0.5}, "Y": {"effective_coordination_number": 5.11, "oxygen_bond_angstrom": 2.243, "share_of_its_oxygens_on_Si": 0.3, "share_of_its_oxygens_on_Hf": 0.61}}, "Si_O_Si_bridges": 44, "oxygens_on_one_Si": 8, "O_O_bonds": 0}, "structure_from_the_learned_potentials": {"cell_angstrom": [10.5, 10.5, 30.0], "elements": "Si O Si Si Si O O O O Si O O Si O O O O O Si O O Si O O Si Si O Si O Si O O O O Si O O Si O Si O O O Si Si O Si Si Si O Si O O O Si O O O O O O O O Si O O O O O Si O O Hf O Hf O O O O O O Hf O O O Hf Hf O Hf O O Hf Hf Hf O O Hf O Hf O O Hf Hf Hf O Hf O O O Hf O O Hf Hf Hf O O O O O O Hf O O Hf O O O O O O O O O O Hf O O Hf Hf O O O O O O O Ag Y O O O Ag Y Ag O Ag Y Y Y O Ag O Ag O O Y O", "tags": "000010011100010000011100110110011101101110000110110000111001101111001000221212122212212122222111211121122122221122122121122111222221111112111111111111111111111111111111", "positions_angstrom": [[8.664, 9.329, 6.274], [10.185, 8.838, 6.213], [7.684, 6.596, 6.127], [7.259, 2.282, 8.553], [8.796, 8.529, 11.237], [2.057, 10.131, 6.195], [5.978, 1.662, 7.759], [2.613, 5.641, 11.331], [1.474, 9.104, 13.7], [2.79, 2.372, 9.108], [9.453, 3.037, 5.28], [3.985, 9.291, 7.67], [4.941, 5.082, 6.3], [10.283, 0.075, 9.358], [10.035, 4.465, 7.529], [1.264, 8.725, 8.258], [8.048, 9.364, 7.794], [1.68, 3.224, 8.326], [7.469, 8.053, 8.593], [6.1, 9.222, 12.863], [3.55, 7.323, 9.494], [2.033, 9.958, 12.435], [6.226, 5.941, 5.784], [8.746, 0.332, 5.663], [5.24, 4.377, 9.238], [3.899, 6.451, 10.832], [8.416, 2.32, 7.437], [9.226, 0.793, 10.38], [4.131, 3.206, 9.396], [5.539, 1.998, 6.213], [4.389, 0.881, 5.943], [0.223, 5.89, 12.511], [10.173, 8.14, 10.408], [7.871, 1.386, 9.747], [3.386, 0.126, 6.984], [2.194, 1.864, 10.511], [0.512, 4.904, 9.991], [2.026, 5.938, 6.147], [8.828, 10.156, 11.464], [4.828, 9.064, 11.933], [6.722, 3.694, 9.167], [6.88, 1.986, 5.29], [7.811, 8.13, 5.525], [4.512, 8.522, 8.971], [0.859, 4.606, 8.443], [10.044, 1.98, 11.126], [1.083, 2.124, 11.631], [1.22, 8.806, 6.637], [1.113, 5.067, 11.508], [5.092, 5.39, 10.489], [9.922, 4.499, 5.9], [8.8, 5.603, 5.505], [1.813, 5.718, 7.748], [5.887, 7.891, 8.452], [6.69, 5.409, 15.604], [1.251, 3.592, 12.233], [4.356, 7.481, 11.985], [4.932, 5.23, 7.903], [3.539, 5.602, 5.682], [1.709, 9.52, 10.897], [1.351, 0.949, 12.747], [0.9, 5.006, 5.384], [4.848, 9.432, 10.312], [0.652, 9.218, 9.679], [7.671, 8.089, 10.177], [8.628, 7.869, 12.67], [4.967, 3.49, 5.989], [1.839, 7.519, 5.894], [3.634, 10.007, 12.594], [8.409, 1.913, 5.866], [7.998, 6.759, 7.741], [3.024, 1.074, 8.228], [6.195, 5.287, 23.194], [7.307, 3.537, 22.904], [4.467, 0.013, 20.628], [10.028, 0.034, 22.706], [8.33, 3.531, 18.987], [7.638, 1.788, 24.718], [3.259, 3.229, 18.863], [4.829, 1.784, 24.67], [10.027, 3.53, 22.702], [3.531, 0.034, 24.293], [3.652, 1.259, 16.279], [2.059, 0.033, 22.901], [7.308, 0.039, 22.904], [1.892, 8.875, 19.233], [0.943, 1.784, 23.183], [5.975, 5.237, 21.013], [0.945, 8.784, 23.186], [2.387, 8.785, 24.716], [2.386, 1.787, 24.709], [8.783, 3.534, 24.291], [0.945, 5.283, 23.184], [7.16, 1.77, 19.269], [8.632, 8.777, 20.749], [6.628, 8.62, 17.196], [6.196, 8.788, 23.192], [5.647, 6.659, 15.267], [9.814, 7.018, 20.578], [3.923, 5.286, 17.052], [4.779, 0.037, 22.71], [4.464, 7.084, 20.62], [9.792, 3.542, 20.531], [8.782, 0.036, 24.293], [7.64, 5.285, 24.72], [1.92, 1.754, 19.509], [10.081, 1.785, 24.662], [4.829, 5.286, 24.669], [2.057, 7.034, 22.902], [6.193, 1.787, 23.193], [5.824, 3.556, 19.005], [3.373, 1.779, 20.951], [3.532, 7.033, 24.294], [3.529, 3.534, 24.293], [9.732, 0.024, 20.568], [10.026, 7.033, 22.702], [4.829, 8.784, 24.666], [4.083, 8.695, 16.287], [2.386, 5.284, 24.715], [8.663, 5.315, 20.735], [3.322, 7.324, 18.767], [8.785, 7.034, 24.294], [7.639, 8.79, 24.72], [0.664, 1.805, 21.107], [4.539, 3.516, 20.587], [3.463, 5.29, 20.663], [4.778, 7.034, 22.709], [10.081, 5.282, 24.659], [4.778, 3.534, 22.71], [2.058, 3.536, 22.898], [10.081, 8.779, 24.662], [0.621, 7.076, 18.997], [0.677, 8.778, 20.982], [0.613, 0.148, 19.132], [8.381, 10.497, 18.856], [4.949, 7.102, 17.223], [0.662, 5.288, 21.007], [7.307, 7.038, 22.909], [7.138, 8.821, 19.288], [7.202, 5.243, 19.29], [8.659, 1.754, 20.73], [5.909, 8.744, 21.042], [5.937, 1.848, 20.999], [3.343, 8.786, 20.834], [6.53, 1.67, 17.23], [6.743, 5.587, 17.247], [9.107, 8.676, 15.355], [9.851, 1.39, 14.225], [2.014, 5.225, 19.094], [0.664, 3.388, 19.048], [0.296, 6.319, 15.676], [5.844, 7.032, 19.131], [8.855, 0.134, 16.518], [4.727, 3.123, 17.01], [5.336, 10.412, 16.785], [5.871, 0.006, 19.213], [2.194, 5.777, 16.103], [9.907, 7.61, 17.134], [7.146, 8.128, 14.434], [10.434, 7.482, 13.892], [6.111, 3.931, 15.336], [9.507, 4.185, 14.286], [1.223, 8.963, 17.192], [7.82, 2.452, 15.583], [3.108, 0.071, 19.017], [8.46, 7.074, 18.87], [2.492, 9.95, 15.788], [8.022, 5.937, 14.834]]}, "structure_after_r2SCAN": {"cell_angstrom": [10.5, 10.5, 30.0], "elements": "Si O Si Si Si O O O O Si O O Si O O O O O Si O O Si O O Si Si O Si O Si O O O O Si O O Si O Si O O O Si Si O Si Si Si O Si O O O Si O O O O O O O O Si O O O O O Si O O Hf O Hf O O O O O O Hf O O O Hf Hf O Hf O O Hf Hf Hf O O Hf O Hf O O Hf Hf Hf O Hf O O O Hf O O Hf Hf Hf O O O O O O Hf O O Hf O O O O O O O O O O Hf O O Hf Hf O O O O O O O Ag Y O O O Ag Y Ag O Ag Y Y Y O Ag O Ag O O Y O", "tags": "000010011100010000011100110110011101101110000110110000111001101111001000221212122212212122222111211121122122221122122121122111222221111112111111111111111111111111111111", "positions_angstrom": [[8.664, 9.329, 6.274], [10.185, 8.838, 6.213], [7.684, 6.596, 6.127], [7.259, 2.282, 8.553], [8.799, 8.569, 11.212], [2.057, 10.131, 6.195], [5.978, 1.662, 7.759], [2.617, 5.67, 11.338], [1.525, 9.061, 13.541], [2.807, 2.383, 9.09], [9.453, 3.037, 5.28], [3.985, 9.291, 7.67], [4.941, 5.082, 6.3], [10.289, 0.103, 9.34], [10.035, 4.465, 7.529], [1.264, 8.725, 8.258], [8.048, 9.364, 7.794], [1.68, 3.224, 8.326], [7.469, 8.053, 8.593], [6.152, 9.244, 12.818], [3.55, 7.33, 9.497], [2.106, 9.98, 12.335], [6.226, 5.941, 5.784], [8.746, 0.332, 5.663], [5.25, 4.387, 9.239], [3.909, 6.464, 10.836], [8.416, 2.32, 7.437], [9.246, 0.826, 10.375], [4.146, 3.212, 9.379], [5.539, 1.998, 6.213], [4.389, 0.881, 5.943], [0.183, 5.857, 12.432], [10.207, 8.191, 10.437], [7.886, 1.412, 9.754], [3.386, 0.126, 6.984], [2.232, 1.866, 10.492], [0.524, 4.88, 9.986], [2.026, 5.938, 6.147], [8.832, 10.186, 11.443], [4.875, 9.082, 11.904], [6.73, 3.702, 9.152], [6.88, 1.986, 5.29], [7.811, 8.13, 5.525], [4.512, 8.522, 8.971], [0.859, 4.606, 8.443], [10.091, 1.996, 11.116], [1.131, 2.138, 11.607], [1.22, 8.806, 6.637], [1.132, 5.053, 11.491], [5.097, 5.399, 10.491], [9.922, 4.499, 5.9], [8.8, 5.603, 5.505], [1.813, 5.718, 7.748], [5.887, 7.891, 8.452], [6.718, 5.313, 15.346], [1.332, 3.591, 12.228], [4.366, 7.511, 11.975], [4.932, 5.23, 7.903], [3.539, 5.602, 5.682], [1.788, 9.567, 10.803], [1.435, 0.955, 12.704], [0.9, 5.006, 5.384], [4.875, 9.444, 10.289], [0.665, 9.254, 9.66], [7.687, 8.095, 10.165], [8.621, 7.876, 12.621], [4.967, 3.49, 5.989], [1.839, 7.519, 5.894], [3.694, 10.044, 12.557], [8.409, 1.913, 5.866], [7.998, 6.759, 7.741], [3.024, 1.074, 8.228], [6.158, 5.114, 22.851], [7.27, 3.365, 22.561], [4.416, -0.157, 20.294], [9.991, -0.138, 22.363], [8.294, 3.368, 18.652], [7.6, 1.616, 24.375], [3.233, 3.053, 18.493], [4.791, 1.612, 24.327], [9.99, 3.358, 22.359], [3.494, -0.138, 23.95], [3.815, 1.047, 15.999], [2.021, -0.139, 22.558], [7.271, -0.133, 22.561], [1.855, 8.69, 18.909], [0.906, 1.612, 22.84], [5.927, 5.076, 20.662], [0.908, 8.612, 22.842], [2.349, 8.613, 24.372], [2.349, 1.614, 24.366], [8.746, 3.362, 23.948], [0.908, 5.111, 22.841], [7.131, 1.592, 18.97], [8.596, 8.608, 20.445], [6.572, 8.58, 16.819], [6.159, 8.616, 22.849], [5.639, 6.531, 14.983], [9.777, 6.838, 20.267], [3.915, 5.12, 16.704], [4.742, -0.135, 22.367], [4.423, 6.912, 20.295], [9.762, 3.375, 20.195], [8.745, -0.136, 23.95], [7.602, 5.113, 24.377], [1.884, 1.586, 19.15], [10.043, 1.613, 24.319], [4.792, 5.113, 24.325], [2.02, 6.862, 22.559], [6.155, 1.615, 22.85], [5.804, 3.37, 18.663], [3.325, 1.612, 20.593], [3.494, 6.861, 23.951], [3.492, 3.362, 23.95], [9.712, -0.138, 20.242], [9.988, 6.861, 22.359], [4.792, 8.612, 24.322], [4.106, 8.646, 16.026], [2.349, 5.112, 24.371], [8.623, 5.145, 20.408], [3.28, 7.14, 18.418], [8.748, 6.862, 23.95], [7.602, 8.618, 24.376], [0.627, 1.619, 20.747], [4.495, 3.336, 20.242], [3.431, 5.112, 20.302], [4.741, 6.862, 22.366], [10.044, 5.11, 24.316], [4.741, 3.362, 22.367], [2.021, 3.364, 22.554], [10.044, 8.607, 24.318], [0.588, 6.894, 18.692], [0.637, 8.624, 20.637], [0.564, -0.022, 18.757], [8.344, 10.328, 18.568], [4.882, 6.918, 16.925], [0.623, 5.109, 20.662], [7.27, 6.866, 22.566], [7.115, 8.661, 19.022], [7.156, 5.073, 18.989], [8.619, 1.592, 20.407], [5.871, 8.571, 20.717], [5.894, 1.678, 20.656], [3.302, 8.609, 20.493], [6.436, 1.396, 16.898], [6.63, 5.459, 16.992], [9.179, 8.613, 15.239], [10.227, 1.534, 14.322], [1.974, 5.043, 18.749], [0.628, 3.219, 18.709], [0.293, 6.137, 15.4], [5.8, 6.916, 18.799], [9.336, 0.158, 16.44], [4.776, 3.005, 16.667], [5.321, 10.226, 16.466], [5.839, -0.174, 18.907], [2.184, 5.552, 15.738], [9.857, 7.374, 16.866], [7.173, 8.128, 14.389], [10.45, 7.482, 13.719], [6.237, 3.801, 15.061], [9.755, 4.189, 14.659], [1.229, 8.733, 16.878], [7.959, 2.328, 15.491], [3.07, -0.11, 18.655], [8.398, 6.914, 18.558], [2.432, 9.854, 15.56], [8.1, 5.954, 14.796]]}, "run_times": ["melt and quench of 2 cells with the learned potential PET-MAD, 64 runs (168 atoms): 2,908 to 5,626 s each on 4 vCPUs (AMD EPYC, Intel Xeon).", "r²SCAN relaxation, 120 runs (168 atoms): 112 to 866 s each on 16 vCPUs (AMD EPYC, Intel Xeon).", "HSE06 single point, 4 runs (168 atoms): 666 to 1,757 s each on 16 vCPUs (AMD EPYC, Intel Xeon)."]}